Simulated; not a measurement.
{"formula": "Ni7AlGe2", "space_group": "I4/mmm", "property": "Bader charges", "method": {"name": "r²SCAN, with Bader's analysis of the density", "program": "our DFT code", "known_error": "In our tests on over 100 crystals, our DFT code's and VASP's mean charges of an element differed by 0.01 e in the median, and by about 0.3 e at most, in perchlorates, where our DFT code's match a calculation with all the electrons."}, "notes": ["Sites are numbered by element in the order of the structure's list, and are given only where an element's atoms differ by 0.05 e or more.", "A Bader charge is not an oxidation state: in a salt it's usually smaller, and in an alloy it also counts how the atoms share the space.", "Our own script averages the atoms' charges, and gives any maximum of the density on a bond between two like atoms of a non-metal or metalloid to those atoms.", "Electrons between the atoms, as in an electride, count as an atom's unless the density has a maximum there."], "structure": {"cell": {"a": 3.685, "c": 18.05}, "sites": [["Ni", "2a", 0, 0, 0], ["Ni", "4d", 0, 0.5, 0.25], ["Ni", "8g", 0, 0.5, 0.0919], ["Al", "2b", 0, 0, 0.5], ["Ge", "4e", 0, 0, 0.1702]], "relaxed_in": "r²SCAN", "starting_structure": "a calculated one from the Alexandria database"}, "values": {"mean_charges_e": {"Ni": -0.31, "Al": 1.98, "Ge": 0.09}, "charges_of_unlike_sites_e": {"Ni1": -0.39, "Ni2": -0.03, "Ni3": -0.43}, "mean_basin_volumes_Å3": {"Ni": 12.8, "Al": 5.4, "Ge": 13.6}}, "ground_state": {"method": "r²SCAN", "program": "our DFT code", "energy_above_hull_meV_per_atom": 87, "magnetic_order": "none"}, "run_times": {"this_property": ["Our DFT code, r²SCAN single point with Bader charges (10 atoms, 800 k-points): 62 s on 4 vCPUs (Intel Xeon)."]}}